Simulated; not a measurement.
{"formula": "Pb3SnTe4", "space_group": "P4/mmm", "property": "dielectric response", "method": {"name": "r²SCAN perturbation theory for the field, and r²SCAN+rVV10 finite displacements for the vibrations, at 0 K", "program": "dft", "known_error": "In our tests of r²SCAN on salts of Pb or Bi, without spin–orbit coupling, the electronic permittivity was typically 26% too low where it was over 10 (6 crystals)."}, "notes": ["The indices and the reflectance, at normal incidence, hold well below the gap and above the vibrations, and the polarisability is by Clausius and Mossotti's relation. A single permittivity is a mean over directions, and the single index and the reflectance follow from the mean electronic permittivity. The principal indices are listed lowest first, and the birefringence is their spread.", "Tensors have x along a and y in the plane of a and b, and a Born tensor is that of the atom at its site's listed position, with a row for each direction of the field. An element's sites are numbered in the structure's order.", "The listed frequencies are harmonic, at Γ and transverse, with each degenerate set given once, and a negative one is imaginary. Stability away from Γ wasn't calculated.", "The remaining notes are on the crystal's structure and ground state.", "Without spin–orbit coupling, the gap in r²SCAN+rVV10 of a compound of Pb, Bi or Po can be far wider than the real one, as it is in PbTe and Bi₂Te₃.", "With spin–orbit coupling a gap in r²SCAN+rVV10 is usually too narrow, so it needn't be nearer the real one than the gap without."], "caution": "Some of these results are doubtful; see the notes after them.", "structure": {"cell": {"a": 4.563, "c": 12.904}, "sites": [["Pb", "1a", 0, 0, 0], ["Pb", "2h", 0.5, 0.5, 0.2508], ["Sn", "1b", 0, 0, 0.5], ["Te", "1c", 0.5, 0.5, 0], ["Te", "1d", 0.5, 0.5, 0.5], ["Te", "2g", 0, 0, 0.2534]], "relaxed_in": "r²SCAN+rVV10", "starting_structure": "a calculated one from the Materials Project"}, "values": {"static_permittivity": null, "electronic_permittivity": 28.2, "ionic_permittivity": null, "refractive_index": 5.31, "principal_refractive_indices": [5.278, 5.332, 5.332], "birefringence": 0.054, "reflectance_below_the_gap": 0.467, "electronic_polarisability_Å3_per_formula_unit": 57.8, "static_permittivity_tensor": null, "electronic_permittivity_tensor": [[28.4, 0, 0], [0, 28.4, 0], [0, 0, 27.9]], "born_charges_e": [{"site": "Pb1", "mean": 6.11, "tensor": [[5.92, 0, 0], [0, 5.92, 0], [0, 0, 6.48]]}, {"site": "Pb2", "mean": 5.88, "tensor": [[5.87, 0, 0], [0, 5.87, 0], [0, 0, 5.89]]}, {"site": "Sn", "mean": 6.86, "tensor": [[7.08, 0, 0], [0, 7.08, 0], [0, 0, 6.41]]}, {"site": "Te1", "mean": -6.0, "tensor": [[-5.93, 0, 0], [0, -5.93, 0], [0, 0, -6.14]]}, {"site": "Te2", "mean": -6.55, "tensor": [[-6.98, 0, 0], [0, -6.98, 0], [0, 0, -5.68]]}, {"site": "Te3", "mean": -6.08, "tensor": [[-5.91, 0, 0], [0, -5.91, 0], [0, 0, -6.43]]}], "infrared_active_frequencies_cm-1": [-40, -6, 25, 29, 37, 55, 70, 77, 80, 110], "permittivity_that_each_adds": null, "other_optical_frequencies_cm-1": [24, 67, 72, 99], "highest_polar_longitudinal_frequency_cm-1": 122}, "measured": ["Measured on Sn0.25Pb0.75Te (alloy, Fm-3m): electronic permittivity 38 (film, 300 K, infrared reflectivity).", "Measured on Sn0.25Pb0.75Te (alloy, Fm-3m): highest zone-centre phonon 35.7 cm⁻¹ (film, 300 K, infrared reflectivity)."], "ground_state": {"method": "r²SCAN+rVV10", "program": "dft", "energy_above_hull_meV_per_atom": 5, "magnetic_order": "none"}, "notes_on_the_results": {"notes": ["The least direct gap is only 0.51 eV in r²SCAN, whose gaps are usually too narrow, and spin–orbit coupling is left out, so the electronic permittivity and the figures that follow from it may be far off.", "The static permittivity is too unsure to count as a result. A vibration at Γ is imaginary, at 40i cm⁻¹, so in r²SCAN+rVV10 the crystal would distort, unless zero-point motion or heat holds it. The ions' response holds only at a minimum. Moving the atoms along the vibration at 40i cm⁻¹ would lower the space group to Amm2 or Pmm2, or further, depending on how its components are combined. From the electrons and the real vibrations alone, the static permittivity would be 92.0 in the plane of a and b and 44.1 along c, with a mean of 76.0.", "The lowest optical vibration's kinetic energy is 56% Sn and 42% Te, and the highest one's 85% Te and 11% Sn.", "By site, the lowest vibration's kinetic energy is 56% Sn and 34% Te2.", "Spin–orbit coupling closes the gap in r²SCAN+rVV10, so these values, which leave it out, may be far off.", "The structure's symmetry forbids piezoelectricity."]}, "run_times": {"this_property": ["r²SCAN+rVV10 finite-difference Γ-point phonons with their ground state (8 atoms, 128 k-points): 39 s on 16 vCPUs (AMD EPYC).", "r²SCAN DFPT permittivity and Born charges with their ground state (8 atoms, 128 k-points, 1,024-point k-mesh for the density and further k-points of its own for the field's response): 58 s on 16 vCPUs (AMD EPYC).", "Together these used 26 vCPU-minutes."]}}